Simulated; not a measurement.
{"formula": "CuMgF6", "space_group": "P312", "property": "orbital make-up of the electronic states", "method": {"name": "r²SCAN, with Löwdin's projections of the states", "program": "our DFT code", "known_error": "In our tests on 61 crystals, our DFT code and VASP agreed within 0.05 eV on a centre and 1 point on a share nine times in ten, but another choice of orbitals often changes a share by 10 to 60% of itself, and typically moves a centre by 0.1 eV, or by 0.3 for an early metal's d and 0.7 for a metal's p."}, "notes": ["Our DFT code projects the states on free atoms' orbitals, made orthogonal by Löwdin's method, and our own script averages over energy, so counts and shares are approximate.", "A shell's centre is the mean energy of the middle 80% of its filled states, over all its element's atoms, and its marks are the means around their 10% and 90% points. Its count includes its share of the bonds, so a formally empty shell has one too.", "What a shell has below the lowest energy that is counted, as in the 2s bands of N, O and F, is left out, so its count can be short.", "Energies are from the valence-band top, and states are counted down to −12 eV. A shell may have gaps between its marks, so its centre is a mean and needn't be a level. Weight in a distant band can pull a mark far out, and the centre too.", "The shares of the highest filled and the lowest empty state are means over any states that are degenerate with them. Those within 0.3 eV can differ, since a flatter band nearby can outweigh that state.", "The rest of the states lies in shells that aren't named, such as most elements' outer s, or in no orbital, as between the atoms. Most metals' empty p shells aren't projected on, so their neighbours' counts and shares take in part of that weight.", "The remaining notes are on the crystal's structure and ground state.", "r²SCAN can choose the wrong magnetic order, or give one to a crystal that really has none."], "caution": "The crystal's structure or ground state is in some doubt; see the notes after the results.", "values": {"filled_shells": {"Cu 3d": {"electrons_per_atom": 8.5, "centre_eV": -4.29, "lower_mark_eV": -5.9, "upper_mark_eV": -1.3}, "F 2p": {"electrons_per_atom": 5.6, "centre_eV": -2.11, "lower_mark_eV": -4.8, "upper_mark_eV": -0.6}}, "shares_within_0.3_eV_of_the_valence_band_top_percent": {"F 2p": 72, "Cu 3d": 26, "the rest": 2}, "shares_within_0.3_eV_of_the_conduction_band_bottom_percent": {"F 2p": 64, "Cu 3d": 34, "the rest": 2}, "shares_of_the_highest_filled_state_percent": {"F 2p": 72, "Cu 3d": 26, "the rest": 2}, "shares_of_the_lowest_empty_state_percent": {"F 2p": 64, "Cu 3d": 33, "the rest": 3}, "other_spins_edge_below_the_valence_band_top_eV": 0.27, "other_spins_edge_above_the_conduction_band_bottom_eV": 0.6, "top_and_bottom_have_opposite_spins": false}, "structure": {"cell": {"a": 4.725, "c": 4.505}, "sites": [["Cu", "1a", 0, 0, 0], ["Mg", "1d", "1/3", "2/3", 0.5], ["F", "6l", 0.0008, 0.3137, 0.2362]], "relaxed_in": "r²SCAN", "starting_structure": "a calculated one from the Alexandria database"}, "ground_state": {"method": "r²SCAN", "program": "our DFT code", "energy_above_hull_meV_per_atom": 103, "magnetic_order": "ferromagnetic"}, "notes_on_the_results": {"notes": ["The remaining notes are on the crystal's structure and ground state.", "A distortion to a lower symmetry strains the crystal by up to 2.1% and shifts atoms by up to 0.06 Å, which is averaged out in the structure that is given.", "Without a U, the gap in r²SCAN of a compound with moments on an open d shell can be several times too narrow."]}, "run_times": {"this_property": ["Our DFT code, r²SCAN single point with density of states (16 atoms, 175 k-points, 1,134-point k-mesh for the density of states, spin-polarised): 3.4 min on 16 vCPUs (Intel Xeon)."]}}